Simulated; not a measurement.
{"step": "cyclo[CH(SiI3)CHCHCHCH]* → (Cp)* + SiI3*", "abbreviations": {"Cp": "cyclopentadienyl, C5H5"}, "face": "tetragonal MoSi₂(112)", "about": "Part of a network of reactions for the thermal atomic layer deposition of MoSi2 on itself. The slab was cut from the crystal at rev-vdW-DF2's lattice (a = 3.215, c = 7.867 Å), and is 8.3 Å thick, with its lowest 57% of atoms held and Si outermost. In rev-vdW-DF2 it had the lowest surface energy of 19 endings of 9 low-index faces that aren't polar, each in its smallest cell, at chemical potentials midway between those of the film's equilibria with its two neighbouring solids. In rev-vdW-DF2's tests of this slab with Cl, CO and an adatom, a finer k-mesh than the energies' moved an energy of adsorption by up to 0.02 eV (1.8%), a wider cell (where the site was the same) by 0.03 eV (2.3%), and more held layers by 0.09 eV (7.4%), where the percentages are of those energies' mean size. Its outer atoms shift off their symmetric places, in patterns that lie within 0.02 eV a cell of one another. The film is taken to be this form of the crystal, though it may grow in another, or be amorphous.", "method": "Plane-wave PAW DFT in our DFT code. rev-vdW-DF2 made the structures and vibrations, from starts that learned potentials proposed, and r²SCAN+rVV10, optB88-vdW and RPBE are single points on those structures. optB88-vdW is close kin to rev-vdW-DF2, so their agreement shows little, and RPBE has no dispersion, so it binds large fragments too weakly. A star marks what is adsorbed. Each fragment is alone in its cell on a clean face, where a film that grows is crowded and rough. Energies are electronic, with no zero-point energy unless they say so. The slab is Mo24Si60, with its lowest 48 atoms held, in a cell of 1.24 nm² by 27.5 Å, with a dipole correction. Its k-mesh is 2×2 shifted for structures and 3×3 for energies, which are extrapolated from a Gaussian smearing of 0.2 eV. Each energy had a search for lower electronic states. rev-vdW-DF2's also tested for a magnet, and the other methods have spin only where it found one. Wavenumbers are with the slab held still, so by the reduced mass the stretch of a bond to one of its atoms is too low, by up to about half where that atom is much the lighter. Reactants and products are each at their lowest found, and apart, from runs that aren't among those timed here. For a metal complex that any cycle doses, a whole silane, H2, O2, O3 and N2O, that is only among the forms in which it lands from the gas. Free molecules and solids were relaxed in rev-vdW-DF2 too, in cells and meshes of their own, and each method has one cutoff for them and the slab. Atoms count as bonded within 1.22 times the sum of their covalent radii plus 0.1 Å, and hollows of different stacking aren't told apart.", "search": "The learned potential PET-MAD began 18 scans and 40 guesses with the bonds half made, and refined the lowest, which it also tried at 24 other places. Another learned potential climbed from 32 copies of the lowest tops. DFT tried 2 of the lowest paths, and a lower one may exist. Moves between sites and conformers are taken to be faster than the step. One calculator jumped between all these structures, which is the likely cause of any warning on its trajectory's energy.", "known_errors": ["Against 15 barriers of small molecules on Ru, Rh, Ir and NiAl, derived from measurements (three are those of functionals that match molecular beams, one of them RPBE), the mean absolute error was 0.41 eV (46% of the mean size) in rev-vdW-DF2, 0.50 (55%) in r²SCAN+rVV10, 0.35 (39%) in optB88-vdW and 0.16 (18%) in RPBE. On average rev-vdW-DF2 put the 7 from the gas 0.56 eV (77%) too low, the 5 splittings on the surface 0.29 eV (31%) too low and the 3 recombinations 0.28 eV (22%) too high. In rev-vdW-DF2, 29 differences between them of over 0.2 eV (0.87 on average) were 58% off, and 86% had the right sign. So rev-vdW-DF2 missed our pass mark (0.2 eV and 25%, with differences under 50% off and 85% right in sign). RPBE met it. Trends between faces are barely tested. No measured case had a halogen, a precursor or a large ligand, or was on Mo or a silicide.", "A random 162 steps were searched again on PET-MAD alone, about three times as hard and from another seed. In rev-vdW-DF2 its top was over 0.1 eV lower (about 14% of a typical barrier) in 24, and that much higher in 11. Only 10 of the lower ones were converged saddles that lead to the products, and those were at most 0.5 eV lower.", "As a test of the program alone, VASP made r²SCAN+rVV10 single points on the same structures for 1099 steps of smaller fragments without spin. Its barriers differed from our DFT code's by a mean 0.004 eV (0.6% of their mean size), and by at most 0.03."], "outcome": "The top is a saddle that was converged on DFT's forces, with a negative curvature along its mode. DFT relaxations from its two sides gave the structures before and after it. Those could stop at 0.05 eV/Å, so either may be a shelf and no true minimum.", "top_above_the_reactants_eV": {"rev-vdW-DF2": 1.18, "r²SCAN+rVV10": 1.46, "optB88-vdW": 1.16, "RPBE": 1.09, "range": "0.37 eV, 30% of their mean size (0.30 eV without RPBE)"}, "top_above_the_free_molecule_eV": {"rev-vdW-DF2": -0.97, "r²SCAN+rVV10": -0.77, "optB88-vdW": -1.07, "RPBE": 0.54, "range": "1.61 eV, 192% of their mean size (0.30 eV without RPBE)", "signs": "differ, but only by RPBE's"}, "reaction_energy_eV": {"rev-vdW-DF2": -0.28, "r²SCAN+rVV10": -0.33, "optB88-vdW": -0.32, "RPBE": -0.34, "range": "0.06 eV, 19% of their mean size (0.05 eV without RPBE)", "signs": "agree"}, "rates": {"about": "By transition-state theory, at kT/h over the highest in free energy of the top and the two sides, with no tunnelling, diffusion or count of equivalent paths. Where two fragments meet, a constant is per site, and is to be multiplied by both coverages. The adsorbate's atoms vibrate harmonically on a rigid slab, with imaginary modes and those under 50 cm⁻¹ raised to that, which understates the entropy of what is loosely bound.", "°C": [200, 300, 400], "forward": {"rev-vdW-DF2_zero_point_change_to_the_top_eV": -0.08, "rev-vdW-DF2_prefactor_over_the_top_at_300_°C_per_s": "6.7e+13", "log10_rate_constant_per_s": {"rev-vdW-DF2": [2.0, 4.2, 5.7], "r²SCAN+rVV10": [-1.1, 1.6, 3.5], "optB88-vdW": [2.2, 4.3, 5.8], "RPBE": [2.9, 4.9, 6.3], "range": [4.0, 3.3, 2.8], "range_without_RPBE": [3.3, 2.7, 2.3]}}, "backward": {"rev-vdW-DF2_zero_point_change_to_the_top_eV": -0.06, "rev-vdW-DF2_prefactor_over_the_top_at_300_°C_per_s": "5.0e+13", "log10_rate_constant_per_s": {"rev-vdW-DF2": [-1.3, 1.4, 3.3], "r²SCAN+rVV10": [-4.8, -1.5, 0.9], "optB88-vdW": [-1.4, 1.3, 3.2], "RPBE": [-0.9, 1.7, 3.6], "range": [3.9, 3.2, 2.7], "range_without_RPBE": [3.5, 2.9, 2.4]}}, "from_the_gas": {"about": "Of an ideal gas that is trapped at every collision, and then either leaves or takes this step, on 15 sites a nm².", "collisions_per_site_and_s_at_10_Pa": [3700.0, 3400.0, 3100.0], "log10_chance_per_collision": {"rev-vdW-DF2": [0.0, 0.0, 0.0], "r²SCAN+rVV10": [0.0, -0.1, -0.3], "optB88-vdW": [0.0, 0.0, 0.0], "RPBE": [-11.8, -10.7, -9.9], "range": [11.8, 10.7, 9.9], "range_without_RPBE": [0.0, 0.1, 0.3]}}}, "in_rev-vdW-DF2": {"apart": {"cyclo[CH(SiI3)CHCHCHCH]*": "C to 1 Si (×2)", "(Cp)*": "C to 1 Si (×3)", "SiI3*": "Si to 1 Si"}, "along_the_path": {"before": {"eV_against_the_top_on_the_structures_mesh": -1.16, "parting_Si2–C5_Å": 1.88, "bonded": "C to 1 Si (×2)"}, "top": {"eV_against_the_top_on_the_structures_mesh": 0.0, "parting_Si2–C5_Å": 2.73, "bonded": "I to 1 Si (×2); C to 1 Si (×2)"}, "after": {"eV_against_the_top_on_the_structures_mesh": -1.11, "parting_Si2–C5_Å": 5.02, "bonded": "I to 1 Si (×2); Si to 1 Si; C to 1 Si"}}, "at_the_top": {"bonds_to_the_slab_Å": {"I1–Si(s)": [2.83], "I3–Si(s)": [2.81], "C7–Si(s)": [2.14], "C13–Si(s)": [2.13]}, "own_bonds_Å": {"I1–Si2": 2.74, "Si2–I3": 2.73, "Si2–I4": 2.54, "C5–C7": 1.45, "C7–C9": 1.48, "C9–C11": 1.36, "C5–C13": 1.45, "C11–C13": 1.48}, "bader_charge_e": -0.95, "bader_charges_e": {"I1": -0.35, "Si2": 0.79, "I3": -0.34, "I4": -0.41, "C5": -0.08, "C7": -0.36, "C9": -0.04, "C11": -0.04, "C13": -0.37}, "work_function_eV": {"clean": 4.58, "with_it": 4.63}, "largest_move_of_a_slab_atom_Å": 0.61, "wavenumbers_cm-1": "32i 16 22 29 38 43 62 69 78 95 97 154 168 208 216 227 262 289 548 581 736 737 764 808 813 859 896 950 982 1010 1011 1087 1205 1266 1269 1344 1503 3007 3009 3034 3116 3134", "structure_Å": "I1 0.00 0.00 2.84; Si2 0.50 -2.47 3.90; I3 2.99 -2.84 2.83; I4 1.21 -1.74 6.23; C5 -0.88 -3.92 2.04; H6 -0.19 -3.23 1.55; C7 -0.63 -5.34 2.16; H8 0.31 -5.69 2.59; C9 -1.92 -5.92 2.59; H10 -2.07 -6.97 2.81; C11 -2.88 -4.95 2.59; H12 -3.94 -5.11 2.80; C13 -2.31 -3.67 2.15; H14 -2.65 -2.72 2.59; Si(s) -0.08 0.23 0.03; Si(s) 3.14 -2.98 0.02; Si(s) -0.20 -5.91 0.14; Si(s) -2.86 -3.24 0.14"}}, "notes": ["cyclo[CH(SiI3)CHCHCHCH]* is taken as it lands from the gas, with no full bond from its Si to the slab. A form with one may be much lower, and may be the one in which it lands on another face."], "notes_on_the_results": {"doubts": ["(Cp)* moves an atom of the slab by 1.29 Å, so it doesn't simply lie on the face as that was cut."]}, "run_times": ["a search for a fragment's poses with the learned potential PET-MAD (98 atoms): 1,176 s on 16 vCPUs (Intel Xeon).", "a search for a step's saddles with the learned potential PET-MAD (98 atoms): 2,697 s on 16 vCPUs (Intel Xeon).", "rev-vdW-DF2 search for a saddle and its ends in our DFT code, with the learned potential PET-MAD choosing the steps (98 atoms): 1,683 s on 16 vCPUs (AMD EPYC).", "rev-vdW-DF2 relaxation of a slab in our DFT code (84 atoms): 23 s on 16 vCPUs (AMD EPYC).", "rev-vdW-DF2 single point on a slab in our DFT code, with a search for lower electronic states, 3 runs (84 to 98 atoms): 18 to 597 s each on 16 vCPUs (AMD EPYC, Intel Xeon).", "r²SCAN+rVV10 single point on a slab in our DFT code, with a search for lower electronic states, 2 runs (84 to 98 atoms): 123 to 396 s each on 16 vCPUs (AMD EPYC, Intel Xeon).", "optB88-vdW single point on a slab in our DFT code, with a search for lower electronic states, 2 runs (84 to 98 atoms): 34 to 72 s each on 16 vCPUs (AMD EPYC, Intel Xeon).", "RPBE single point on a slab in our DFT code, with a search for lower electronic states, 2 runs (84 to 98 atoms): 23 to 37 s each on 16 vCPUs (AMD EPYC).", "searches for saddles and their ends with a learned potential, and not DFT (98 atoms): 10 s on one shared H100.", "rev-vdW-DF2 force constants of an adsorbate by finite differences in our DFT code, 3 runs (98 atoms): 394 to 497 s each on 16 vCPUs (AMD EPYC, Intel Xeon)."]}